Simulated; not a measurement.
{"formula": "Ta2Al", "space_group": "P4_2/mnm", "property": "relaxed structure and ground state", "method": {"name": "vdW-DF2", "program": "VASP 6.6.1", "in_general": "The crystal is relaxed with density functional theory in VASP, a plane-wave PAW code, using vdW-DF2, a nonlocal van der Waals functional, with spin. DFT starts from a learned potential's guess (PET-MAD or PET-OMat) where that lies near the starting structure, and from the starting structure too where the guess goes far. A few collinear magnetic orders are tried wherever a moment survives, and the relaxation keeps the starting symmetry unless such an order lowers it. All this is at 0 K, for perfectly ordered crystals, without zero-point energy, spin–orbit coupling or a Hubbard U. VASP gives the energies, forces and stresses, and our own optimiser moves the atoms and the cell, with the stress corrected for the finite cutoff."}, "values": {"volume_Å3_per_atom": 17.94, "density_g_per_cm3": 12.0, "formation_energy_eV_per_atom": -0.238, "band_gap_eV": 0.0, "magnetic_order": "none"}, "structure": {"cell": {"a": 10.076, "c": 5.302}, "sites": [["Ta", "4f", 0.3982, 0.3982, 0], ["Ta", "8i", 0.1295, 0.4641, 0], ["Ta", "8j", 0.1816, 0.1816, 0.2515], ["Al", "2a", 0, 0, 0], ["Al", "8i", 0.0666, 0.7376, 0]], "relaxed_in": "vdW-DF2", "starting_structure": "a calculated one from the Materials Project", "before_relaxation": {"space_group": "P4_2/mnm", "cell": {"a": 9.905, "c": 5.195}, "sites": [["Ta", "4f", 0.398, 0.398, 0], ["Ta", "8i", 0.1292, 0.4642, 0], ["Ta", "8j", 0.1814, 0.1814, 0.2518], ["Al", "2a", 0, 0, 0], ["Al", "8i", 0.0664, 0.7376, 0]]}}, "notes_on_the_results": {"notes": ["Relaxed Ta₂Al: space group P4_2/mnm, 30 atoms in the primitive cell, 17.94 Å³ per atom, 12.00 g/cm³", "Neighbours: Ta1 has 9 Ta at 2.79 to 3.36 Å and 6 Al (2 at 3.02 and 4 at 3.13 Å). Ta2 has 10 Ta (2 at 2.71 to 2.79 and 8 at 3.19 to 3.27 Å) and 4 Al (2 at 2.83 and 2 at 2.88 Å). Ta3 has 9 Ta (2 at 2.64 to 2.67 and 7 at 3.19 to 3.36 Å) and 5 Al (3 at 2.91 and 2 at 2.95 Å). Al1 has 4 Al at 2.73 Å and 8 Ta (4 at 2.91 and 4 at 3.02 Å) [icosahedron]. Al2 has 2 Al at 2.73 and 2.79 Å and 10 Ta at 2.83 to 3.13 Å [icosahedron].", "Formation energy: −0.238 eV per atom, from bcc Ta (space group Im-3m) and fcc Al (space group Fm-3m).", "Magnetism: no moments. No lower state came from starting with parallel spins.", "Band gap (vdW-DF2): none, so it is a metal. The density of states at the Fermi level, averaged over about 0.1 eV, is 0.59 per eV per atom."]}, "run_times": {"this_calculation": ["The learned potential PET-MAD, first guess at the structure, which DFT may not use (30 atoms): 12 s on 4 vCPUs (Intel Xeon).", "VASP, vdW-DF2 single point, 4 runs (30 atoms): from 1.9 min (54 k-points, light settings) to 5.0 min (80 k-points) on 32 vCPUs, summing to 15 min.", "The learned potential PET-OMat, finite-difference Hessian to precondition DFT's relaxation (30 atoms): 16 s on 4 vCPUs (AMD EPYC).", "VASP, vdW-DF2 relaxation (30 atoms, 54 k-points, 5 steps): 20 min on 32 vCPUs (Intel Xeon).", "VASP, vdW-DF2 single point with band energies (30 atoms, 80 k-points, bands at 33 k-points): 7.4 min on 32 vCPUs (AMD EPYC).", "Together these used 22 vCPU-hours."]}}